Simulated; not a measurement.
{"formula": "Ca2CuO3", "space_group": "Immm", "property": "core-level shift in X-ray photoemission", "of": {"line": "Cu 2p", "reference": "copper, in space group 225"}, "method": {"name": "r²SCAN without spin–orbit coupling, with a core electron lifted to the lowest empty level on one atom in a supercell of 72 atoms, and the valence electrons relaxed (ΔSCF). Our own script subtracts the reference crystal's result", "program": "VASP 6.6.1, with our DFT code and pydefect 0.10.1 for a charged supercell's images", "known_error": "Our only tests on magnets were ten lines of Fe, Co, Ni, NiO, Co₃Sn₂S₂, CuBi₂O₄ and VN (to which r²SCAN gives moments), of which divalent Cu's lay 1.9 eV below the measured one with the electron lifted as here, and the others from 0.7 below to 0.4 above, while in ionic oxides without moments most lines were about 1 eV too high."}, "notes": ["Counted from the valence band's top, as the known error's measurements of such crystals are too, a shift tells as much of that top as of the atom's charge. Counted from the Fermi level, as most spectra are, the line would lie higher by up to that top's real distance from the conduction band. The top is r²SCAN's, whose error differs between kinds of state, so a small shift between two crystals with unlike tops may be the functional's.", "A positive shift is a higher binding energy than the reference's. The initial-state part is from the level's depth in the ground state, and the screening part is positive where the hole is screened less well than in the reference. Satellites, vibrations and surfaces are left out.", "The reference was calculated at its measured structure.", "The remaining notes are on the crystal's structure and ground state.", "r²SCAN can choose the wrong magnetic order, or give one to a crystal that really has none."], "caution": "Some of these results are doubtful; see the notes after them.", "values": {"binding_energy_from_the_valence_band_top_eV": 932.04, "binding_energy_shift_eV": -0.66, "initial_state_part_eV": 0.27, "screening_part_eV": -0.93, "counted_from": "the valence band's top", "reference_counted_from": "the Fermi level"}, "structure": {"cell": {"a": 3.248, "b": 3.774, "c": 12.142}, "sites": [["Ca", "4i", 0, 0, 0.3504], ["Cu", "2a", 0, 0, 0], ["O", "2d", 0.5, 0, 0.5], ["O", "4i", 0, 0, 0.1604]], "relaxed_in": "r²SCAN", "starting_structure": "a measured one from the Crystallography Open Database"}, "ground_state": {"method": "r²SCAN", "program": "our DFT code", "energy_above_hull_meV_per_atom": 0, "magnetic_order": "antiferromagnetic"}, "notes_on_the_results": {"notes": ["Divalent Cu's line probably comes out about 2 eV too low, so even the shift's sign may be wrong.", "The spins were started in the crystal's antiferromagnetic order. The reference, copper, is calculated with no moments allowed, so any shift includes what the moments themselves do. The calculated moment on Cu, if it is real, would split the line into a multiplet. That is left out, since the level is averaged over both spins, so a spectrum's tallest peak may lie elsewhere. The hole changes its atom's valence moment from 0.5 to 0.0 μB. A real line then has satellites, and this is the energy of its best screened part.", "In r²SCAN, whose gaps are usually too narrow, the hole pulls an empty level down to the valence band, and electrons fall into it. That makes the energy less sure than usual. With the core electron taken out, the supercell's charge then spreads through that band, and a point charge's correction for its periodic images doesn't apply. So the energy is a neutral supercell's, in which the core electron stays, and which has no such correction. That stands for photoemission with the lowered level filled, since taking an electron from the valence band's top, far from the hole, costs nothing on this scale. If a real hole pulls such a level down too, its line has satellites, and this is the energy of its best screened part.", "The level's depth is from the crystal's own cell, and the screening part from two runs of the supercell with the same settings, with the hole and without. There the hole's atom is a species of its own, and the others may have softer PAW files. The neutral supercell was run beside a charged one, and is taken since its energy is lower than that one's with the correction. Its valence band's top is placed by a further run of the crystal's own cell, with the other atoms' PAW files.", "The remaining notes are on the crystal's structure and ground state.", "Without a U, the gap in r²SCAN of a compound with moments on an open d shell can be several times too narrow."]}, "run_times": {"this_property": ["Our DFT code, PBEsol+U DFPT permittivity and Born charges with their ground state (12 atoms, 240 k-points, 288-point k-mesh for the field's response in a reduced basis, spin-polarised): 3.4 min on 16 vCPUs (AMD EPYC).", "pydefect, image-charge correction: 2 s on 4 vCPUs (AMD EPYC).", "Its runs, timed or not, include those on its reference."]}}